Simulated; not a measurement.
{"formula": "MnPd3Zn2", "space_group": "P4/mmm", "property": "electric field gradients and quadrupole couplings", "method": {"name": "r²SCAN", "program": "our DFT code", "known_error": "In our tests on 74 crystals, none a known magnet or with a U, 83 quadrupole couplings lay typically 10% from the measured ones, but small ones can be far off, and in four salts with nearly degenerate d orbitals Fe's Mössbauer splittings were mostly 1.6 to 3 times too large."}, "notes": ["The gradients are for atoms at rest. Vzz is the tensor's principal value of largest size. A coupling is the size of eQVzz/h, for the isotope's tabulated quadrupole moment Q (Stone, IAEA, INDC(NDS)-0833, 2021). A site's number counts its element's sites in the structure's order.", "The gradients are those of the magnetic state, whose order, uneven filling of the orbitals or slight distortion can give a site a gradient or an asymmetry that the structure's symmetry forbids. Where it makes a site's atoms differ, the largest is given. An NQR line leaves out the hyperfine field of that order, which would split it.", "The remaining notes are on the crystal's structure and ground state.", "r²SCAN can give a metal moments that are too large, or that the real one lacks, and can choose the wrong order."], "caution": "Some of these results are doubtful; see the notes after them.", "structure": {"cell": {"a": 2.888, "c": 10.215}, "sites": [["Mn", "1a", 0, 0, 0], ["Pd", "1d", 0.5, 0.5, 0.5], ["Pd", "2h", 0.5, 0.5, 0.1751], ["Zn", "2g", 0, 0, 0.337]], "relaxed_in": "r²SCAN", "starting_structure": "a calculated one from the Alexandria database"}, "values": {"sites": {"Mn": {"Vzz_1e21_V_per_m2": -1.81, "asymmetry": 0.0, "Vzz_axis": "along c", "isotope": "55Mn", "quadrupole_coupling_size_MHz": 14.4, "highest_NQR_line_MHz": 4.33}, "Pd1": {"Vzz_1e21_V_per_m2": 4.22, "asymmetry": 0.0, "isotope": "105Pd", "quadrupole_coupling_size_MHz": 67.3, "highest_NQR_line_MHz": 20.2}, "Pd2": {"Vzz_1e21_V_per_m2": 4.78, "asymmetry": 0.0, "isotope": "105Pd", "quadrupole_coupling_size_MHz": 76.3, "highest_NQR_line_MHz": 22.9}, "Zn": {"Vzz_1e21_V_per_m2": -1.7, "asymmetry": 0.0, "isotope": "67Zn", "quadrupole_coupling_size_MHz": 5.03, "highest_NQR_line_MHz": 1.51}}}, "ground_state": {"method": "r²SCAN", "program": "our DFT code", "energy_above_hull_meV_per_atom": 2, "magnetic_order": "antiferromagnetic"}, "notes_on_the_results": {"notes": ["By Löwdin's projections, Mn's d orbitals hold 5.43 electrons, and dxy + dx²−y² − (dxz + dyz)/2 − dz² is −0.02, with z along the axis of Vzz. These counts move charge from anions to cations, so they compare only between sites with like neighbours, and to about 0.03 electron. A positive imbalance makes Vzz more positive, but uneven p orbitals, which aren't counted, often outweigh it.", "The gradient at Pd1 and Pd2 is what is left of large parts that cancel. In our repeats of gradients over 0.3 × 10²¹ V/m² that passed our other checks, our DFT code's and VASP's sizes differed by over a quarter at 3 of 36 sites of Pd and 12 of 55 of Pt.", "At Pd1, Pd2 and Zn, a coarser mesh of k-points may change the gradient by up to a quarter, or by 0.04 × 10²¹ V/m² where it is small."]}, "run_times": {"this_property": ["Our DFT code, r²SCAN single point with electric field gradients, 2 runs (12 atoms, spin-polarised): 20 s (576 k-points) and 30 s (1,152 k-points) on 16 vCPUs (AMD EPYC).", "Our DFT code, r²SCAN single point (12 atoms, 576 k-points, spin-polarised): 21 s on 16 vCPUs (AMD EPYC).", "Together these used 19 vCPU-minutes."]}}